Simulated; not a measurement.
{"material": "Si₀.₉₃₇₅Ge₀.₀₆₂₅/Si₀.₆₈₇₅Ge₀.₃₁₂₅ on Si(001)", "family": "junctions of silicon, germanium and tin", "design": {"substrate": "Si", "face": "001", "first": "Si0.9375Ge0.0625", "second": "Si0.6875Ge0.3125"}, "junction": "Si₀.₉₃₇₅Ge₀.₀₆₂₅/Si₀.₆₈₇₅Ge₀.₃₁₂₅ on Si(001)", "substrate": "Si", "face": "001", "method": "VASP. Each layer is strained to the substrate's lattice and relaxed in r²SCAN+rVV10. Its band edges are HSE06's, plus the shift that spin–orbit coupling gives the valence edge in r²SCAN. A superlattice of the two, relaxed in r²SCAN, lines them up. An alloy's conduction edge is the centre of its lowest unfolded valley. Its valence edge comes from the centre of its cell's three top levels, split again by the standard three-band formula, with its parents' calculated splitting under this strain and the cell's own strength of spin–orbit coupling.", "check_against_measurements": {"summary": "Against 19 measured junctions on (001), the barrier for holes missed by 0.10 eV on average, which passed narrowly. Most were measured by only one laboratory each, 17 have pure silicon as one side, and only three differ in tin, by up to 10%. The four barriers for electrons all join silicon to alloys with at most 35% germanium, so those in germanium-rich or tin alloys are unchecked, as are junctions of germanium with its tin alloys, the (110) face and the gaps.", "properties": {"barrier for holes": {"bar": "met", "least_change_taken_as_resolved": "0.2 eV"}, "barrier for electrons": {"bar": "missed, with only four measured junctions against the six needed, though those were 0.05 eV off on average", "least_change_taken_as_resolved": "0.2 eV"}}}, "limits": "The atoms are at rest and the interfaces abrupt. Each layer is taken as coherent and uniform, whether or not it could be grown so. This method's gaps are mostly too small, by up to about 0.3 eV in cubic III–V compounds, 0.5 in cubic II–VI ones and 0.9 in ZnO, so it can close a narrow gap that is really open. Against the centre of the top levels in cells of 256 atoms, in r²SCAN without spin–orbit coupling, an alloy's valence edge was mostly within 0.04 eV, but up to 0.12 too low in alloys of very unlike anions, whose highest, partly localised level lay up to 0.18 above it. The small cell also mixes the valleys, so the conduction edge can lie 0.3 eV above the cell's lowest level, and is then uncertain by about 0.1.", "definition": "A barrier is the step in energy that a carrier meets in passing from the first layer into the second, as the mean of the superlattice's two interfaces. For electrons it is the second layer's conduction edge less the first's, and for holes the first layer's valence edge less the second's.", "barriers_eV": {"HSE06": {"electrons": 0.084, "holes": -0.238}, "HSE06 with spin–orbit coupling": {"electrons": 0.084, "holes": -0.261}}, "alignment_as_calculated": "of type II, with electrons in the first layer and holes in the second, whose edges lie 0.81 eV apart, though its smaller barrier is near enough to zero for the method's error to change the type", "first_layer": {"material": "Si0.9375Ge0.0625", "cell": "one special quasirandom structure of 32 atoms", "unstrained_a_by_Vegards_law_A": 5.445, "mean_strain_in_plane_percent": -0.24, "strain_along_growth_axis_percent": 0.15, "mean_tensile_stress_in_plane_GPa": -0.4, "mean_bond_lengths_A": {"Si–Ge": 2.383, "Si–Si": 2.351}, "band_gap_eV": {"HSE06": 1.095, "HSE06 with spin–orbit coupling": 1.073}, "HSE06_valleys_above_conduction_edge_eV": {"Δ": [0.0, 0.0, 0.03], "X": [0.13, 0.11, 0.15], "L": [1.04, 1.04, 1.04, 1.04], "Γ": [2.16]}, "splitting_of_top_two_valence_bands_from_its_parents_under_this_strain_eV": 0.018, "small_cells_own_highest_level_above_the_valence_edge_eV": -0.0, "structure_before_relaxing": {"cell_A": [[7.682, 0.0, 0.0], [0.0, 7.682, 0.0], [0.0, 0.0, 10.914]], "symbols": ["Si", "Si", "Si", "Si", "Si", "Si", "Si", "Si", "Si", "Si", "Si", "Si", "Si", "Si", "Si", "Si", "Si", "Si", "Si", "Si", "Si", "Ge", "Si", "Si", "Si", "Si", "Si", "Si", "Si", "Si", "Si", "Ge"], "positions_A": [[0.0, 0.0, 0.682], [1.92, 0.0, 2.046], [1.92, 1.92, 3.411], [0.0, 1.92, 4.775], [0.0, 0.0, 6.139], [1.92, 0.0, 7.504], [1.92, 1.92, 8.868], [0.0, 1.92, 10.232], [0.0, 3.841, 0.682], [1.92, 3.841, 2.046], [1.92, 5.762, 3.411], [0.0, 5.762, 4.775], [0.0, 3.841, 6.139], [1.92, 3.841, 7.504], [1.92, 5.762, 8.868], [0.0, 5.762, 10.232], [3.841, 0.0, 0.682], [5.762, 0.0, 2.046], [5.762, 1.92, 3.411], [3.841, 1.92, 4.775], [3.841, 0.0, 6.139], [5.762, 0.0, 7.504], [5.762, 1.92, 8.868], [3.841, 1.92, 10.232], [3.841, 3.841, 0.682], [5.762, 3.841, 2.046], [5.762, 5.762, 3.411], [3.841, 5.762, 4.775], [3.841, 3.841, 6.139], [5.762, 3.841, 7.504], [5.762, 5.762, 8.868], [3.841, 5.762, 10.232]]}, "structure_after_relaxing": {"cell_A": [[7.682, 0.0, 0.0], [0.0, 7.682, 0.0], [0.0, 0.0, 10.907]], "symbols": ["Si", "Si", "Si", "Si", "Si", "Si", "Si", "Si", "Si", "Si", "Si", "Si", "Si", "Si", "Si", "Si", "Si", "Si", "Si", "Si", "Si", "Ge", "Si", "Si", "Si", "Si", "Si", "Si", "Si", "Si", "Si", "Ge"], "positions_A": [[-0.0, 0.001, 0.68], [1.917, 0.004, 2.049], [1.917, 1.924, 3.408], [0.003, 1.924, 4.767], [0.023, 0.004, 6.111], [1.917, 0.003, 7.493], [1.92, 1.921, 8.862], [0.003, 1.924, 10.229], [0.004, 3.84, 0.685], [1.917, 3.838, 2.049], [1.921, 5.758, 3.403], [0.003, 5.758, 4.766], [0.001, 3.837, 6.131], [1.917, 3.838, 7.494], [1.898, 5.761, 8.842], [0.004, 5.758, 10.229], [3.841, 0.023, 0.701], [5.765, 0.004, 2.05], [5.765, 1.92, 3.414], [3.837, 1.924, 4.768], [3.817, -0.0, 6.116], [5.765, 0.003, 7.493], [5.762, 1.943, 8.881], [3.838, 1.924, 10.23], [3.838, 3.818, 0.706], [5.765, 3.838, 2.05], [5.761, 5.762, 3.408], [3.837, 5.758, 4.767], [3.84, 3.841, 6.136], [5.765, 3.837, 7.495], [5.785, 5.738, 8.862], [3.838, 5.758, 10.23]]}}, "second_layer": {"material": "Si0.6875Ge0.3125", "cell": "one special quasirandom structure of 32 atoms", "unstrained_a_by_Vegards_law_A": 5.5, "mean_strain_in_plane_percent": -1.24, "strain_along_growth_axis_percent": 0.69, "mean_tensile_stress_in_plane_GPa": -2.0, "mean_bond_lengths_A": {"Ge–Ge": 2.417, "Si–Ge": 2.381, "Si–Si": 2.345}, "band_gap_eV": {"HSE06": 0.94, "HSE06 with spin–orbit coupling": 0.896}, "HSE06_valleys_above_conduction_edge_eV": {"Δ": [0.0, 0.0, 0.15], "X": [0.12, 0.11, 0.25], "L": [0.8, 0.81, 0.81, 0.8], "Γ": [2.15]}, "splitting_of_top_two_valence_bands_from_its_parents_under_this_strain_eV": 0.064, "small_cells_own_highest_level_above_the_valence_edge_eV": -0.001, "structure_before_relaxing": {"cell_A": [[7.682, 0.0, 0.0], [0.0, 7.682, 0.0], [0.0, 0.0, 11.129]], "symbols": ["Si", "Si", "Ge", "Si", "Ge", "Si", "Si", "Si", "Si", "Si", "Si", "Si", "Si", "Ge", "Si", "Si", "Ge", "Si", "Ge", "Si", "Si", "Si", "Si", "Si", "Si", "Ge", "Ge", "Ge", "Ge", "Ge", "Si", "Si"], "positions_A": [[0.0, 0.0, 0.696], [1.92, 0.0, 2.087], [1.92, 1.92, 3.478], [0.0, 1.92, 4.869], [0.0, 0.0, 6.26], [1.92, 0.0, 7.651], [1.92, 1.92, 9.043], [0.0, 1.92, 10.434], [0.0, 3.841, 0.696], [1.92, 3.841, 2.087], [1.92, 5.762, 3.478], [0.0, 5.762, 4.869], [0.0, 3.841, 6.26], [1.92, 3.841, 7.651], [1.92, 5.762, 9.043], [0.0, 5.762, 10.434], [3.841, 0.0, 0.696], [5.762, 0.0, 2.087], [5.762, 1.92, 3.478], [3.841, 1.92, 4.869], [3.841, 0.0, 6.26], [5.762, 0.0, 7.651], [5.762, 1.92, 9.043], [3.841, 1.92, 10.434], [3.841, 3.841, 0.696], [5.762, 3.841, 2.087], [5.762, 5.762, 3.478], [3.841, 5.762, 4.869], [3.841, 3.841, 6.26], [5.762, 3.841, 7.651], [5.762, 5.762, 9.043], [3.841, 5.762, 10.434]]}, "structure_after_relaxing": {"cell_A": [[7.682, 0.0, 0.0], [0.0, 7.682, 0.0], [0.0, 0.0, 11.075]], "symbols": ["Si", "Si", "Ge", "Si", "Ge", "Si", "Si", "Si", "Si", "Si", "Si", "Si", "Si", "Ge", "Si", "Si", "Ge", "Si", "Ge", "Si", "Si", "Si", "Si", "Si", "Si", "Ge", "Ge", "Ge", "Ge", "Ge", "Si", "Si"], "positions_A": [[0.004, 0.001, 0.683], [1.889, -0.02, 2.068], [1.917, 1.92, 3.451], [0.005, 1.936, 4.865], [0.007, -0.003, 6.252], [1.94, 0.004, 7.65], [1.914, 1.896, 9.023], [0.007, 1.907, 10.388], [0.027, 3.84, 0.651], [1.919, 3.86, 2.045], [1.892, 5.761, 3.428], [0.029, 5.745, 4.845], [0.005, 3.844, 6.205], [1.888, 3.838, 7.645], [1.917, 5.787, 9.018], [0.003, 5.776, 10.384], [3.837, -0.004, 0.689], [5.793, 0.004, 2.048], [5.765, 1.894, 3.474], [3.836, 1.886, 4.861], [3.834, 0.021, 6.273], [5.742, 0.0, 7.646], [5.768, 1.901, 9.028], [3.833, 1.936, 10.369], [3.811, 3.844, 0.655], [5.76, 3.836, 2.023], [5.791, 5.785, 3.45], [3.811, 5.799, 4.839], [3.839, 3.821, 6.224], [5.796, 3.842, 7.639], [5.765, 5.783, 9.023], [3.837, 5.745, 10.363]]}}, "superlattice_before_relaxing": {"cell_A": [[7.682, 0.0, 0.0], [0.0, 7.682, 0.0], [0.0, 0.0, 32.973]], "symbols": ["Si", "Si", "Si", "Si", "Si", "Si", "Si", "Si", "Si", "Si", "Si", "Si", "Si", "Si", "Si", "Si", "Si", "Si", "Si", "Si", "Si", "Ge", "Si", "Si", "Si", "Si", "Si", "Si", "Si", "Si", "Si", "Ge", "Si", "Si", "Si", "Si", "Si", "Si", "Si", "Si", "Si", "Si", "Si", "Si", "Si", "Si", "Si", "Si", "Si", "Si", "Ge", "Si", "Ge", "Si", "Si", "Si", "Si", "Si", "Si", "Si", "Si", "Ge", "Si", "Si", "Ge", "Si", "Ge", "Si", "Si", "Si", "Si", "Si", "Si", "Ge", "Ge", "Ge", "Ge", "Ge", "Si", "Si", "Si", "Si", "Ge", "Si", "Si", "Si", "Si", "Si", "Ge", "Si", "Ge", "Si", "Si", "Ge", "Ge", "Ge"], "positions_A": [[7.682, 0.001, 0.68], [1.917, 0.004, 2.049], [1.917, 1.924, 3.408], [0.003, 1.924, 4.767], [0.023, 0.004, 6.111], [1.917, 0.003, 7.493], [1.92, 1.921, 8.862], [0.003, 1.924, 10.229], [0.004, 3.84, 0.685], [1.917, 3.838, 2.049], [1.921, 5.758, 3.403], [0.003, 5.758, 4.766], [0.001, 3.837, 6.131], [1.917, 3.838, 7.494], [1.898, 5.761, 8.842], [0.004, 5.758, 10.229], [3.841, 0.023, 0.701], [5.765, 0.004, 2.05], [5.765, 1.92, 3.414], [3.837, 1.924, 4.768], [3.817, 7.682, 6.116], [5.765, 0.003, 7.493], [5.762, 1.943, 8.881], [3.838, 1.924, 10.23], [3.838, 3.818, 0.706], [5.765, 3.838, 2.05], [5.761, 5.762, 3.408], [3.837, 5.758, 4.767], [3.84, 3.841, 6.136], [5.765, 3.837, 7.495], [5.785, 5.738, 8.862], [3.838, 5.758, 10.23], [7.682, 0.001, 11.587], [1.917, 0.004, 12.956], [1.917, 1.924, 14.315], [0.003, 1.924, 15.674], [0.004, 3.84, 11.592], [1.917, 3.838, 12.956], [1.921, 5.758, 14.309], [0.003, 5.758, 15.673], [3.841, 0.023, 11.607], [5.765, 0.004, 12.956], [5.765, 1.92, 14.321], [3.837, 1.924, 15.674], [3.838, 3.818, 11.612], [5.765, 3.838, 12.957], [5.761, 5.762, 14.315], [3.837, 5.758, 15.674], [0.004, 0.001, 17.043], [1.889, 7.662, 18.428], [1.917, 1.92, 19.811], [0.005, 1.936, 21.225], [0.007, 7.679, 22.612], [1.94, 0.004, 24.01], [1.914, 1.896, 25.383], [0.007, 1.907, 26.748], [0.027, 3.84, 17.011], [1.919, 3.86, 18.405], [1.892, 5.761, 19.788], [0.029, 5.745, 21.204], [0.005, 3.844, 22.565], [1.888, 3.838, 24.005], [1.917, 5.787, 25.378], [0.003, 5.776, 26.744], [3.837, 7.678, 17.049], [5.793, 0.004, 18.408], [5.765, 1.894, 19.834], [3.836, 1.886, 21.221], [3.834, 0.021, 22.633], [5.742, 0.0, 24.006], [5.768, 1.901, 25.388], [3.833, 1.936, 26.728], [3.811, 3.844, 17.015], [5.76, 3.836, 18.383], [5.791, 5.785, 19.81], [3.811, 5.799, 21.198], [3.839, 3.821, 22.584], [5.796, 3.842, 23.999], [5.765, 5.783, 25.383], [3.837, 5.745, 26.723], [0.004, 0.001, 28.118], [1.889, 7.662, 29.503], [1.917, 1.92, 30.886], [0.005, 1.936, 32.3], [0.027, 3.84, 28.087], [1.919, 3.86, 29.481], [1.892, 5.761, 30.864], [0.029, 5.745, 32.28], [3.837, 7.678, 28.124], [5.793, 0.004, 29.483], [5.765, 1.894, 30.909], [3.836, 1.886, 32.296], [3.811, 3.844, 28.091], [5.76, 3.836, 29.459], [5.791, 5.785, 30.885], [3.811, 5.799, 32.274]]}, "superlattice_after_relaxing": {"cell_A": [[7.682, 0.0, 0.0], [0.0, 7.682, 0.0], [0.0, 0.0, 32.973]], "symbols": ["Si", "Si", "Si", "Si", "Si", "Si", "Si", "Si", "Si", "Si", "Si", "Si", "Si", "Si", "Si", "Si", "Si", "Si", "Si", "Si", "Si", "Ge", "Si", "Si", "Si", "Si", "Si", "Si", "Si", "Si", "Si", "Ge", "Si", "Si", "Si", "Si", "Si", "Si", "Si", "Si", "Si", "Si", "Si", "Si", "Si", "Si", "Si", "Si", "Si", "Si", "Ge", "Si", "Ge", "Si", "Si", "Si", "Si", "Si", "Si", "Si", "Si", "Ge", "Si", "Si", "Ge", "Si", "Ge", "Si", "Si", "Si", "Si", "Si", "Si", "Ge", "Ge", "Ge", "Ge", "Ge", "Si", "Si", "Si", "Si", "Ge", "Si", "Si", "Si", "Si", "Si", "Ge", "Si", "Ge", "Si", "Si", "Ge", "Ge", "Ge"], "positions_A": [[7.693, -0.004, 0.683], [1.916, 0.004, 2.059], [1.918, 1.927, 3.408], [0.002, 1.925, 4.761], [0.023, 0.004, 6.105], [1.917, 0.004, 7.487], [1.92, 1.92, 8.857], [0.003, 1.923, 10.223], [0.004, 3.845, 0.685], [1.921, 3.838, 2.044], [1.922, 5.755, 3.403], [0.003, 5.757, 4.763], [-0.0, 3.837, 6.126], [1.917, 3.837, 7.488], [1.897, 5.761, 8.836], [0.003, 5.758, 10.223], [3.832, 0.021, 0.704], [5.767, -0.002, 2.042], [5.764, 1.921, 3.403], [3.84, 1.925, 4.763], [3.817, 7.682, 6.11], [5.765, 0.003, 7.488], [5.761, 1.944, 8.877], [3.837, 1.924, 10.226], [3.839, 3.823, 0.694], [5.762, 3.843, 2.044], [5.761, 5.762, 3.407], [3.838, 5.757, 4.765], [3.842, 3.84, 6.132], [5.765, 3.837, 7.49], [5.785, 5.737, 8.856], [3.838, 5.757, 10.226], [7.679, 0.001, 11.579], [1.915, 0.003, 12.941], [1.912, 1.917, 14.303], [0.009, 1.92, 15.675], [0.004, 3.839, 11.584], [1.913, 3.837, 12.952], [1.916, 5.764, 14.296], [0.004, 5.762, 15.667], [3.843, 0.024, 11.602], [5.766, 0.005, 12.954], [5.769, 1.924, 14.319], [3.831, 1.938, 15.655], [3.836, 3.816, 11.61], [5.768, 3.835, 12.948], [5.765, 5.757, 14.304], [3.836, 5.743, 15.647], [0.005, -0.001, 17.032], [1.886, 7.662, 18.426], [1.917, 1.918, 19.814], [0.005, 1.935, 21.23], [0.007, 7.679, 22.618], [1.94, 0.004, 24.016], [1.914, 1.895, 25.39], [0.007, 1.905, 26.754], [0.028, 3.841, 17.024], [1.921, 3.86, 18.413], [1.892, 5.763, 19.792], [0.029, 5.747, 21.209], [0.005, 3.844, 22.569], [1.887, 3.838, 24.012], [1.917, 5.788, 25.385], [0.004, 5.778, 26.749], [3.836, 7.677, 17.047], [5.796, 0.003, 18.404], [5.765, 1.892, 19.837], [3.836, 1.883, 21.225], [3.834, 0.021, 22.64], [5.742, 0.001, 24.012], [5.768, 1.9, 25.395], [3.833, 1.936, 26.734], [3.81, 3.845, 17.019], [5.758, 3.836, 18.389], [5.792, 5.788, 19.813], [3.811, 5.802, 21.203], [3.838, 3.82, 22.589], [5.797, 3.842, 24.006], [5.765, 5.784, 25.389], [3.837, 5.746, 26.729], [0.005, 0.001, 28.129], [1.891, 7.663, 29.516], [1.916, 1.927, 30.895], [0.006, 1.924, 32.315], [0.028, 3.841, 28.086], [1.916, 3.861, 29.482], [1.891, 5.755, 30.871], [0.03, 5.758, 32.293], [3.837, 7.679, 28.132], [5.791, 0.004, 29.495], [5.766, 1.902, 30.917], [3.836, 1.919, 32.307], [3.811, 3.845, 28.095], [5.764, 3.836, 29.458], [5.793, 5.78, 30.893], [3.811, 5.768, 32.284]]}, "run_times": ["r²SCAN+rVV10 relaxation of a strained layer in VASP, 2 runs (32 atoms): 777 to 845 s each on 16 vCPUs (AMD EPYC).", "r²SCAN and HSE06 levels of a strained layer in VASP, 2 runs (32 atoms): 437 to 1,173 s each on 16 vCPUs (AMD EPYC).", "r²SCAN levels of a strained layer, without and with spin–orbit coupling, in VASP, 2 runs (32 atoms): 232 to 397 s each on 16 vCPUs (AMD EPYC, Intel Xeon).", "r²SCAN relaxation of the superlattice in VASP (96 atoms): 470 s on 60 vCPUs (Intel Xeon)."]}